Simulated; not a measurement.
{"formula": "YScS3", "space_group": "Pnma", "property": "lattice thermal conductivity", "of": {"temperature_K": 300}, "method": {"name": "the phonons' Boltzmann equation with three-phonon, four-phonon and isotope scattering, and wave-like tunnelling between branches, on forces from r²SCAN", "program": "The DFT code, phono3py 4.13 and FourPhonon 1.3, with our own scripts for the force constants", "known_error": "In our test of r²SCAN near 300 K on 44 crystals that are bonded in three dimensions, it lay typically 13% above single crystals' measured values and 50% above polycrystals', and one in ten was off by a factor of 2."}, "notes": ["Y and Sc are ordered here on sites with like surroundings, over which a real sample may mix them at random. The conductivity is the ordered model's. Scattering by disorder is left out, so the disordered alloy's may be several times lower, above all where it mixes unlike masses.", "The conductivity is a mean over directions, for the perfect lattice as it is at 0 K, whether or not that survives to this temperature.", "The force constants were fitted to the forces in 70 randomly displaced supercells, with Born charges found by perturbation theory with r²SCAN.", "The strongest bonds set the cubic forces' share, which says little of a loosely held atom.", "The carriers' medians are weighted by the heat that each mode carries, and that of the free path needn't be the product of the other two. These medians follow whichever modes still carry the heat, so more scattering can raise them.", "Branches are counted from the lowest at each wavevector.", "The phonons' mesh has 315 wavevectors, and a listed mode's share of the heat is that of all its equivalent wavevectors together. The modes nearest Γ also stand for the longer waves that the mesh misses, so their shares, and those of the lowest frequencies, depend on the mesh.", "Tunnelling between branches is in the conductivity, and is left out of the shares of the heat and of the medians.", "An element's sites are numbered in the order in which the structure lists them.", "Wavevectors q are in the reciprocal axes of the conventional cell.", "The remaining notes are on the crystal's structure and ground state.", "The gap in r²SCAN is typically 20 to 30% too narrow, by our tests."], "structure": {"cell": {"a": 7.006, "b": 9.522, "c": 6.385}, "sites": [["Y", "4c", 0.0998, 0.25, 0.4601], ["Sc", "4a", 0, 0, 0], ["S", "4c", 0.4518, 0.25, 0.6435], ["S", "8d", 0.1849, 0.5708, 0.6768]], "relaxed_in": "r²SCAN", "starting_structure": "a calculated one from the Materials Project"}, "values": {"conductivity_W_per_m_K": 2.2, "conductivity_by_axis_W_per_m_K": {"a": 2.7, "b": 2.1, "c": 1.9}, "isotopically_pure_conductivity_W_per_m_K": 2.3, "conductivity_in_100_nm_grains_W_per_m_K": 1.8, "conductivity_by_axis_within_one_100_nm_grain_W_per_m_K": {"a": 2.0, "b": 1.8, "c": 1.6}, "frequency_below_which_heat_is_carried_in_100_nm_grains_cm-1": {"50%": 75, "90%": 253}, "percent_of_heat_by_the_lowest_three_branches_in_100_nm_grains": 36, "lattice_thermal_diffusivity_mm2_per_s": 1.3, "isochoric_heat_capacity_MJ_per_m3_K": 1.77, "heat_carriers": {"median_free_path_nm": 10, "median_speed_km_per_s": 2.4, "median_lifetime_ps": 4.3, "percent_of_heat_capacity_that_carries_half_the_heat": 1.1}, "frequency_below_which_heat_is_carried_cm-1": {"50%": 58, "90%": 229}, "percent_of_heat_by_frequency_cm-1": {"0 to 50": 44, "50 to 100": 26, "100 to 150": 10, "150 to 200": 7, "200 to 250": 5, "250 to 300": 4, "over 300": 4}, "percent_of_heat_by_branch": {"1": 17, "2": 17, "3": 9, "4": 18, "5": 4, "6": 2, "7 to 60": 33}, "modes_that_carry_the_most_heat": [{"branch": 4, "at": "q = (1/7, 0, 0)", "equivalent_wavevectors": 2, "frequency_cm-1": 48, "speed_km_per_s": 6.8, "lifetime_ps": 24, "percent_of_heat": 7.0}, {"branch": 2, "at": "q = (1/7, 0, 1/9)", "equivalent_wavevectors": 4, "frequency_cm-1": 30, "speed_km_per_s": 3.2, "lifetime_ps": 42, "percent_of_heat": 4.5}, {"branch": 4, "at": "q = (1/7, 0, 1/9)", "equivalent_wavevectors": 4, "frequency_cm-1": 58, "speed_km_per_s": 6.1, "lifetime_ps": 8.9, "percent_of_heat": 3.4}, {"branch": 1, "at": "q = (1/7, 0, 0)", "equivalent_wavevectors": 2, "frequency_cm-1": 24, "speed_km_per_s": 3.5, "lifetime_ps": 38, "percent_of_heat": 2.9}, {"branch": 1, "at": "q = (0, 1/5, 0)", "equivalent_wavevectors": 2, "frequency_cm-1": 17, "speed_km_per_s": 2.5, "lifetime_ps": 50, "percent_of_heat": 2.0}, {"branch": 2, "at": "q = (0, 1/5, 0)", "equivalent_wavevectors": 2, "frequency_cm-1": 25, "speed_km_per_s": 3.5, "lifetime_ps": 23, "percent_of_heat": 1.9}, {"branch": 1, "at": "q = (0, 1/5, 1/9)", "equivalent_wavevectors": 4, "frequency_cm-1": 27, "speed_km_per_s": 2.8, "lifetime_ps": 23, "percent_of_heat": 1.9}, {"branch": 2, "at": "q = (0, 0, 1/9)", "equivalent_wavevectors": 2, "frequency_cm-1": 21, "speed_km_per_s": 3.6, "lifetime_ps": 28, "percent_of_heat": 1.8}], "heat_capacity_weighted_anharmonic_linewidth_percent_of_frequency": 2.4, "cubic_forces_at_classical_thermal_displacements_percent_of_harmonic": 17, "four_phonon_percent_of_heat_carrying_phonons_scattering": 14, "tunnelling_percent_of_conductivity": 16}, "ground_state": {"method": "r²SCAN", "program": "dft", "energy_above_hull_meV_per_atom": 11, "magnetic_order": "none"}, "notes_on_the_results": {"notes": ["The conductivity would be 24% higher without four-phonon scattering, and unchanged in the relaxation-time approximation.", "Our own correction for the longest sound waves, which phono3py's mesh samples poorly, gives 13% of the conductivity.", "The grains' walls are taken to scatter every phonon. The conductivity in grains includes 0.35 W/(m K) of tunnelling, which was calculated again with the walls' scattering added to the modes' widths. The values by axis within one grain include tunnelling.", "Tunnelling isn't calculated again for the mean values without four-phonon scattering and with one isotope of each element, but is held at 0.35 W/(m K).", "By the fitted force constants, the lowest optical mode at Γ is 34 cm⁻¹, with 44% of its kinetic energy on Y, 43% on S (41% on S2) and 12% on Sc; and the lowest mode of the waves that double the cell, at q = (1/2, 0, 1/2), is 39 cm⁻¹, moving the atoms mostly along b, with 56% of its kinetic energy on Y and 35% on S (32% on S2). Under 40 cm⁻¹ the fit can be off by tens of cm⁻¹, and can hide a weak instability. A mode can be low because its atoms are heavy, so these shares needn't show which atom is held most loosely.", "A separate calculation of its harmonic spectrum, by frozen waves, found no imaginary mode at its own wavevectors."]}, "run_times": {"this_property": ["Drawing of randomly displaced supercells: 2 s on 4 vCPUs (AMD EPYC).", "r²SCAN single point, 74 runs: from 9 s (60 atoms, 6 k-points) to 57 s (100 atoms, 2×2×2 k-mesh) on 16 vCPUs (AMD EPYC), summing to 25 min.", "r²SCAN DFPT permittivity and Born charges with their ground state (20 atoms, 36 k-points, further k-points of its own for the field's response): 40 s on 16 vCPUs (AMD EPYC).", "phono3py and FourPhonon, phonon Boltzmann transport with three-phonon scattering and randomly sampled four-phonon processes, after a fit of force constants to given forces (20 atoms, 315 three-phonon q-points): 4.3 min on 16 vCPUs (AMD EPYC).", "Together these used 8.1 vCPU-hours."]}}